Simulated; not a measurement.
{"formula": "AlPS4", "space_group": "P-42c", "property": "Seebeck coefficient against doping and temperature", "of": {"carriers": "holes"}, "method": {"name": "Boltzmann equation at a constant relaxation time, on HSE06's bands with spin–orbit coupling, as our own script fitted them to its levels and r²SCAN's", "program": "The DFT code and BoltzTraP2 26.3.1", "known_error": "In our only tests with gaps over 1 eV in r²SCAN, on three oxides and TiCoSb, whose gaps reach 2.2 eV, it fell short of all 14 measured coefficients, typically by a third. Our checks add no k-points between the lines that a note describes, so a value can occasionally be off by several times what they show, above all where many bands cross near an edge, as in a supercell."}, "notes": ["Each mass is that of one parabolic band with as many holes and the same conductivity or Seebeck coefficient.", "The values without an axis are for grains of all orientations side by side.", "While one sign of carrier conducts, the coefficient depends on how the relaxation time changes with energy, and not on its length. The second set of values has scattering in proportion to the density of states, which in doped crystals missed measurements by more, nearly always falling short, and sometimes had the wrong sign.", "The highest power factor is sought among the dopings of 10¹⁷ to 10²¹ per cm³ that give the coefficient the carriers' own sign, and leave the Fermi level within 0.5 eV of the gap.", "Doping only moves the Fermi level in the static crystal's bands, which is crude at 10²¹ per cm³. Phonon drag and polarons are left out, and whether the crystal can be so doped or so heated isn't calculated.", "The remaining notes are on the crystal's structure and ground state.", "The gap in r²SCAN+rVV10 is typically 20 to 30% too narrow, by our tests."], "values": {"net_doping_per_cm3": [1e+18, 1e+19, 1e+20, 1e+21], "seebeck_coefficient_microvolt_per_K": {"300 K": [545, 350, 178, 83], "600 K": [681, 483, 292, 127], "900 K": [739, 541, 344, 159]}, "seebeck_coefficient_with_scattering_by_density_of_states_microvolt_per_K": {"300 K": [469, 272, 92, -4], "600 K": [581, 383, 191, 46], "900 K": [653, 455, 260, 93]}, "seebeck_coefficient_by_axis_microvolt_per_K": {"a": {"300 K": [542, 347, 177, 94], "600 K": [687, 490, 299, 138], "900 K": [747, 549, 352, 166]}, "c": {"300 K": [548, 352, 180, 72], "600 K": [674, 476, 284, 114], "900 K": [730, 532, 335, 149]}}, "conductivity_over_relaxation_time_1e18_per_ohm_m_s": {"300 K": [0.018, 0.18, 1.6, 9.7], "600 K": [0.011, 0.11, 1.1, 7.9], "900 K": [0.0081, 0.081, 0.79, 6.5]}, "conductivity_over_relaxation_time_by_axis_1e18_per_ohm_m_s": {"a": {"300 K": [0.014, 0.14, 1.2, 7.4], "600 K": [0.0088, 0.087, 0.83, 6.4], "900 K": [0.0066, 0.065, 0.64, 5.5]}, "c": {"300 K": [0.027, 0.26, 2.4, 14], "600 K": [0.016, 0.16, 1.5, 11], "900 K": [0.011, 0.11, 1.1, 8.7]}}, "fermi_level_below_the_valence_band_top_eV": {"300 K": [-0.1, -0.04, 0.04, 0.14], "600 K": [-0.28, -0.16, -0.03, 0.11], "900 K": [-0.49, -0.31, -0.13, 0.08]}, "conductivity_mass_in_electron_masses": {"300 K": [1.5, 1.6, 1.8, 2.9], "600 K": [2.5, 2.5, 2.6, 3.6], "900 K": [3.5, 3.5, 3.6, 4.3]}, "seebeck_mass_in_electron_masses": {"300 K": [1.5, 1.5, 1.7, 2.9], "600 K": [2.1, 2.1, 2.2, 2.4], "900 K": [2.2, 2.2, 2.2, 2.2]}, "highest_power_factor_over_relaxation_time_1e10_W_per_m_K2_s": {"300 K": 7.2, "600 K": 14, "900 K": 17}, "doping_at_that_power_factor_per_cm3": {"300 K": 7e+20, "600 K": 6e+20, "900 K": 7e+20}, "seebeck_coefficient_at_that_power_factor_microvolt_per_K": {"300 K": 100, "600 K": 163, "900 K": 182}, "gap_of_these_bands_eV": 3.73}, "structure": {"cell": {"a": 5.678, "c": 8.967}, "sites": [["Al", "2a", 0, 0, 0.25], ["P", "2b", 0.5, 0, 0.25], ["S", "8n", 0.2042, 0.2764, 0.6235]], "relaxed_in": "r²SCAN+rVV10", "starting_structure": "a calculated one from the Materials Project"}, "ground_state": {"method": "r²SCAN+rVV10", "program": "dft", "energy_above_hull_meV_per_atom": 0, "magnetic_order": "none"}, "notes_on_the_results": {"notes": ["The bands are r²SCAN's, corrected by a fit to HSE06's own levels at 41 k-points. Near the edges the fit misses a point that is left out of it by about 2 meV, on average.", "The bands have a gap of 3.73 eV, against a gap of 2.96 eV in r²SCAN with spin–orbit coupling.", "Within 0.3 eV of their top, the valence bands have maxima at M (one valley). Valleys with a barrier of under 15 meV between them count as one. Where two bands cross, the interpolation can make the crossing look like a valley.", "The sums count the calculated bands' states within 1.2 eV of the band edges, with BoltzTraP2's limit on the Fermi function's argument (fd._FD_XMAX) set to 60. For the second set, our script finds the mean squared velocity at each energy in bins of 0.005 meV, on up to eight randomly shifted k-meshes.", "BoltzTraP2 interpolated the bands from 244 k-points that symmetry leaves distinct, and misses further points near the edges by about 1 meV. The crystal's lattice planes lie up to 9.0 Å apart, so each k-point near a band edge was put on a line of 12 across the zone, at right angles to those planes. As a check, the sums were repeated with lines of half as many, and with a Fourier series that is smoother from one line to the next, each time with other random shifts. That changes the given tables of Seebeck coefficients and conductivities by 3% or less, with a coefficient's size taken as at least 86 μV/K and at most 500."]}, "run_times": {"this_property": ["r²SCAN single point, 2 runs (12 atoms): 7 s (36 k-points) and 13 s (150 k-points) on 4 vCPUs (AMD EPYC).", "r²SCAN single point with band energies, 3 runs (12 atoms, 36 k-points): from 9 s (bands at 7 k-points) to 15 s (bands at 44 k-points) on 4 vCPUs (AMD EPYC), summing to 35 s.", "r²SCAN+SOC single point with band energies, 4 runs (12 atoms, 36 k-points): from 11 s (bands at 10 k-points) to 93 s (bands at 167 k-points) on 16 vCPUs, summing to 2.7 min.", "r²SCAN+SOC single point with band energies (12 atoms, 36 k-points, bands at 3 k-points): 15 s on 4 vCPUs (AMD EPYC).", "Gaussian-process model of a hybrid's correction to the bands, 3 runs: 1 to 2 s each on 4 vCPUs (AMD EPYC), summing to 4 s.", "HSE06+SOC single point with band energies, 2 runs (12 atoms, 32 k-points, light settings): 4.0 min (bands at 13 k-points) and 4.6 min (bands at 18 k-points) on 16 vCPUs (AMD EPYC).", "BoltzTraP2, band interpolation and Boltzmann transport, 3 runs (12 atoms, 28 bands): from 25 s to 34 s (both of those: 244 irreducible k-points) on 4 vCPUs (AMD EPYC), summing to 86 s.", "BoltzTraP2, band interpolation and search for valleys (12 atoms, 28 bands, 83 irreducible k-points): 2 s on 4 vCPUs (AMD EPYC).", "Together these used 3.2 vCPU-hours."]}}